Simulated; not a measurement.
{"material": "amorphous Zn₆₈In₁₄Ga₉Sn₉ oxide", "family": "amorphous oxide semiconductors", "design": {"base": "Zn", "second": "Sn", "second_percent": 9, "third": "Ga", "third_percent": 9, "fourth": "In", "fourth_percent": 14}, "nominal_atomic_percent": {"Ga": 4.08, "In": 6.35, "O": 54.65, "Sn": 4.08, "Zn": 30.84}, "method": "One cell of this glass, which learned potentials quenched from the melt and DFT then relaxed. One cell's values scatter about the glass's. Springs kept the hot anions from pairing. So fast a quench leaves more disorder than a real glass has, and the composition may really crystallise or unmix. VASP then calculated the cells in r²SCAN+rVV10 at one k-point, without spin. A cell counts as relaxed if no force is over 0.15 eV/Å. A learned potential proposes how the ions follow a strain or a field, and directions in which it slides are pinned. That can leave one cell's modulus a fifth too high. The moduli are Voigt's averages, an upper bound. Neighbours are counted within 1.32 times the cation's usual distance to its three nearest anions, and their means are over the cations. The mean bond length averages each kind of bond's median. The formation energy is from the elements' crystals and molecules, whose runs had their own cutoff and k-meshes, with no correction. The electrons' responses are plain r²SCAN's. ε∞ is from our DFT code, by perturbation theory on a 3×3×3 mesh, with the cells as VASP had relaxed them. The ions' part of κ is VASP's, with Born charges from a finite field at one k-point. The spectrum is VASP's, of independent electrons on a 3×3×3 mesh, with the empty bands raised by HSE06's shift. Tauc's line is fitted where α is 30,000 to 200,000 per cm, and no gap is given where it ends well below the cells' lowest transitions. The index is at 633 nm, from our DFT code's ε∞, with that spectrum's dispersion.", "check_against_measurements": {"summary": "Against measurements on dense films and bulk glasses of oxides and oxynitrides, this method's mean error, and its root-mean-square error in a change, were: density 1% low and 5% (45 cases); Young's modulus 18% low and 21% (29 cases); index 1% high and 3% (34 cases); dielectric constant κ 3% low and 37% (76 cases); Tauc gap 13% low and 23% (31 cases, and 1 with no value). Over amorphous materials of all sorts, they were 1% high and 2% for 50 bond lengths, and 1% high and 13% for 53 coordination numbers. No formation energy or thermal conductivity was compared. Those cases had ε∞ from VASP's finite field at one k-point, so the index and κ with our DFT code's ε∞ haven't been compared with measurements.", "properties": {"density": {"bar": "met", "least_change_taken_as_resolved": "12%"}, "Young's modulus": {"bar": "missed, with an error in a change of 21% (23% among films), against a bar of 11% and 64% for predicting no change", "least_change_taken_as_resolved": "26%"}, "refractive index": {"bar": "missed, with an error in a change of 4.1% among films, against a bar of 3.5% and 19% for predicting no change", "least_change_taken_as_resolved": "7%"}, "dielectric constant κ": {"bar": "missed, with an error in a change of 37% (45% among films), against a bar of 15% and 90% for predicting no change", "least_change_taken_as_resolved": "57%"}, "mean bond length": {"bar": "missed, with an error in a change of 2.7% among films, against a bar of 2% and 22% for predicting no change", "least_change_taken_as_resolved": "4%"}, "mean coordination number": {"bar": "missed, with an error in a change of 13% (15% among films), against a bar of 10% and 69% for predicting no change", "least_change_taken_as_resolved": "17%"}}}, "atoms_in_the_cell": {"Ga": 4, "In": 6, "O": 53, "Sn": 4, "Zn": 30}, "density_g_per_cm3": 5.936, "youngs_modulus_gpa": 105.957, "mean_coordination": 4.477, "mean_bond_length_angstrom": 2.02, "formation_energy_ev_per_atom": -1.665, "static_dielectric_constant": 13.188, "refractive_index": 2.149, "bulk_modulus_gpa": 106.449, "shear_modulus_gpa": 39.711, "electronic_dielectric_constant": 4.303, "hse06_gap_between_levels_at_gamma_ev": 2.211, "failures": [], "structure_from_the_learned_potential": {"cubic_cell_side_angstrom": 10.616, "positions_angstrom": {"Ga": [[1.198, 8.556, 4.408], [7.658, 9.941, 0.951], [2.636, 7.283, 7.016], [9.005, 7.598, 5.836]], "In": [[6.777, 1.691, 3.617], [0.953, 3.271, 0.082], [6.364, 6.818, 1.287], [3.608, 3.359, 3.109], [3.511, 8.75, 1.702], [3.663, 6.221, 10.249]], "O": [[1.968, 9.504, 3.045], [4.868, 9.757, 5.698], [5.203, 5.221, 0.57], [10.259, 7.106, 1.56], [4.864, 7.951, 0.193], [4.21, 6.836, 6.152], [0.175, 3.231, 5.962], [2.304, 4.72, 9.748], [10.42, 3.802, 8.914], [7.714, 6.636, 10.255], [0.121, 0.992, 3.579], [6.386, 5.065, 5.81], [10.304, 6.863, 9.368], [2.123, 1.088, 6.511], [2.29, 7.172, 0.983], [1.084, 9.683, 9.314], [7.918, 0.43, 5.173], [0.101, 1.242, 0.699], [8.734, 9.492, 10.106], [9.347, 8.843, 7.199], [8.006, 3.274, 7.217], [7.565, 2.563, 10.346], [1.948, 2.057, 9.205], [0.576, 4.63, 3.218], [3.063, 0.066, 0.949], [4.86, 7.742, 2.919], [2.779, 7.454, 8.8], [6.569, 8.527, 8.027], [7.747, 5.863, 2.648], [5.524, 10.608, 3.0], [5.426, 2.607, 2.212], [7.956, 3.383, 3.905], [7.207, 8.242, 5.283], [4.795, 2.252, 10.15], [9.611, 5.945, 5.117], [1.39, 5.934, 6.836], [1.871, 6.829, 4.167], [9.694, 4.007, 0.978], [1.805, 8.847, 6.219], [5.235, 2.139, 5.16], [7.498, 8.549, 2.141], [8.228, 0.658, 2.17], [8.167, 6.517, 7.275], [4.434, 3.582, 7.439], [9.921, 8.624, 4.348], [10.076, 0.88, 7.869], [2.725, 3.965, 5.088], [2.229, 2.755, 1.639], [2.804, 1.46, 3.787], [6.132, 10.469, 0.095], [4.115, 10.377, 8.526], [4.67, 5.034, 3.652], [6.844, 0.922, 7.577]], "Sn": [[6.708, 9.888, 6.481], [0.903, 4.967, 5.154], [8.51, 7.826, 8.841], [1.587, 0.858, 2.198]], "Zn": [[4.284, 0.456, 4.407], [6.226, 1.266, 9.331], [0.726, 2.394, 7.711], [8.587, 3.455, 9.049], [6.166, 2.911, 6.738], [8.381, 4.789, 6.132], [5.252, 9.147, 9.391], [8.68, 1.506, 6.731], [2.625, 0.295, 9.593], [9.28, 4.38, 2.911], [9.374, 5.878, 0.354], [9.229, 10.473, 3.786], [3.523, 3.212, 9.108], [6.584, 4.836, 3.84], [4.386, 4.847, 5.868], [3.462, 2.412, 6.224], [0.435, 9.8, 7.431], [1.161, 6.261, 2.309], [5.959, 3.507, 0.503], [8.939, 2.156, 1.125], [8.97, 7.427, 2.878], [1.092, 1.803, 4.992], [6.244, 6.875, 6.624], [1.14, 7.941, 10.129], [3.85, 6.722, 4.146], [0.786, 5.443, 8.582], [4.862, 0.979, 1.185], [3.31, 10.175, 6.843], [6.223, 8.904, 3.643], [10.151, 0.181, 9.764]]}}, "structure_relaxed_by_dft": {"cubic_cell_side_angstrom": 10.596, "positions_angstrom": {"Ga": [[1.196, 8.541, 4.396], [7.633, 9.927, 0.94], [2.632, 7.27, 7.007], [8.987, 7.577, 5.818]], "In": [[6.755, 1.68, 3.614], [0.942, 3.269, 0.086], [6.355, 6.804, 1.292], [3.589, 3.362, 3.102], [3.534, 8.749, 1.704], [3.663, 6.217, 10.228]], "O": [[1.976, 9.484, 3.034], [4.844, 9.721, 5.682], [5.2, 5.215, 0.558], [10.265, 7.109, 1.546], [4.864, 7.937, 0.197], [4.212, 6.817, 6.145], [0.169, 3.237, 5.946], [2.286, 4.728, 9.749], [10.393, 3.797, 8.898], [7.697, 6.62, 10.235], [0.113, 0.977, 3.571], [6.38, 5.048, 5.792], [10.285, 6.861, 9.351], [2.106, 1.081, 6.501], [2.31, 7.166, 0.992], [1.086, 9.668, 9.303], [7.888, 0.424, 5.159], [0.093, 1.242, 0.708], [8.712, 9.476, 10.074], [9.325, 8.832, 7.181], [7.997, 3.26, 7.205], [7.544, 2.559, 10.335], [1.937, 2.068, 9.186], [0.599, 4.602, 3.196], [3.051, 0.064, 0.939], [4.874, 7.722, 2.909], [2.796, 7.459, 8.791], [6.549, 8.496, 8.007], [7.746, 5.852, 2.643], [5.491, 10.575, 2.987], [5.414, 2.605, 2.222], [7.946, 3.364, 3.896], [7.193, 8.218, 5.27], [4.777, 2.253, 10.133], [9.601, 5.923, 5.085], [1.379, 5.926, 6.822], [1.867, 6.807, 4.168], [9.679, 4.003, 0.979], [1.795, 8.833, 6.209], [5.225, 2.12, 5.156], [7.494, 8.529, 2.133], [8.194, 0.661, 2.173], [8.169, 6.487, 7.259], [4.432, 3.573, 7.434], [9.896, 8.603, 4.334], [10.065, 0.88, 7.85], [2.727, 3.957, 5.092], [2.235, 2.743, 1.621], [2.786, 1.462, 3.777], [6.1, 10.451, 0.093], [4.121, 10.385, 8.503], [4.657, 5.032, 3.625], [6.827, 0.912, 7.559]], "Sn": [[6.684, 9.861, 6.467], [0.911, 4.962, 5.133], [8.494, 7.807, 8.82], [1.579, 0.851, 2.19]], "Zn": [[4.246, 0.434, 4.396], [6.198, 1.264, 9.303], [0.726, 2.402, 7.688], [8.558, 3.462, 9.038], [6.159, 2.906, 6.731], [8.383, 4.76, 6.109], [5.228, 9.125, 9.365], [8.656, 1.486, 6.726], [2.622, 0.311, 9.571], [9.266, 4.388, 2.914], [9.361, 5.868, 0.358], [9.199, 10.443, 3.776], [3.51, 3.232, 9.108], [6.57, 4.819, 3.823], [4.384, 4.83, 5.862], [3.456, 2.396, 6.218], [0.436, 9.777, 7.419], [1.184, 6.231, 2.286], [5.949, 3.499, 0.511], [8.909, 2.162, 1.144], [8.972, 7.422, 2.867], [1.077, 1.794, 4.98], [6.235, 6.85, 6.618], [1.134, 7.931, 10.136], [3.85, 6.717, 4.135], [0.772, 5.434, 8.563], [4.837, 0.992, 1.18], [3.293, 10.147, 6.838], [6.228, 8.889, 3.641], [10.131, 0.187, 9.75]]}}, "run_times": ["r²SCAN response to a field in our DFT code, 4 runs (97 atoms): 25 to 33 s each on one H100."]}